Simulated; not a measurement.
{"formula": "La4NiSn", "space_group": "P2_1/m", "property": "magnetic ground state among collinear orders", "method": {"name": "r²SCAN", "program": "dft", "known_error": "On metals with no moment on V to Ni or in an f shell in our tests, it told rightly whether a magnet has a net moment or is an antiferromagnet in 4 of 7, gave moments to 7 of 18 that have no magnetic order, and made weak magnets' moments several times too large. Its competing phases and elements may have used any of our builds. Put on one zero, their energies agreed within 0.13 meV per atom in nine of ten, but about one magnetic run in fifty ended in another state."}, "notes": ["The moments are spins alone, and a site's is that within a sphere whose radius is about 0.4 of its atom's shortest bond.", "A label such as La1 counts that element's sites, in the structure's order.", "The values leave out spin–orbit coupling.", "r²SCAN can give a metal moments that are too large, or that the real one lacks, and can choose the wrong order."], "caution": "Some of these results are doubtful; see the notes after them.", "values": {"magnetic_order": "antiferromagnetic", "kind_of_order_is_decided_in_this_method": true, "net_moment_μB_per_formula_unit": 0.0, "site_moments_μB": {"La1": [0.05, -0.05], "La2": [0.11, -0.11], "La3": [0.06, -0.06]}, "list_of_orders": [{"order": "the ground state's order (spins opposed in all of the La2–La2 pairs at 4.84 Å, all at 5.30 Å and all at 7.64 Å)", "energy_meV_per_magnetic_atom": -6.5}, {"order": "spins opposed in none of the La2–La2 pairs at 4.84 Å, none at 5.30 Å and all at 7.64 Å", "energy_meV_per_magnetic_atom": -5.8}, {"order": "spins opposed in none of the La2–La2 pairs at 4.84 Å, all at 5.30 Å and all at 7.64 Å", "energy_meV_per_magnetic_atom": -5.6}, {"order": "parallel spins", "energy_meV_per_magnetic_atom": 0}]}, "structure": {"cell": {"a": 6.076, "b": 7.133, "c": 8.74, "beta": 100.97}, "sites": [["La", "2e", 0.096, 0.25, 0.0462], ["La", "2e", 0.8096, 0.25, 0.6106], ["La", "4f", 0.3853, 0.5039, 0.7779], ["Ni", "2e", 0.6504, 0.25, 0.9486], ["Sn", "2e", 0.2457, 0.25, 0.4293]], "relaxed_in": "r²SCAN", "starting_structure": "a calculated one from the Alexandria database"}, "ground_state": {"method": "r²SCAN", "program": "dft", "energy_above_hull_meV_per_atom": 41}, "notes_on_the_results": {"notes": ["By their coarse meshes of k-points, the list's energies can be several meV off.", "Spins are parallel out to 3.67 Å, and opposed in all of the La2–La3 pairs at 3.81 Å and in all of the La3–La3 pairs at 3.87 Å. The spins form alternating (100) layers, 1.2 to 2.3 Å apart.", "This is the lowest state found from 11 collinear starts. The list's distances and energies, per magnetic atom, are from rougher runs with fewer k-points, on the structure relaxed from parallel spins. With the two compared states relaxed and with the full k-points, this state lies 7.9 meV per magnetic atom below parallel spins. Most of the moment lies outside the spheres of the atoms that count as magnetic, so these energies aren't couplings between those atoms' spins. The list leaves out the state without moments, which lies at +18.9. The atoms that count as magnetic here are 3/4 of the La."]}}